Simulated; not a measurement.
{"formula": "ThMgIr4", "space_group": "F-43m", "property": "optical response and colour of a metal", "method": {"name": "r²SCAN", "program": "dft", "known_error": "In our tests on 21 metals, its reflectance near 633 nm missed the measured one by 4 percentage points in the median, but by 19 to 28 in copper, TiN and AuAl₂, and in an earlier test by 38 in VN."}, "notes": ["The spectrum is that of independent particles, without local fields or spin–orbit coupling. The free electrons' damping isn't calculated, but taken as 0.1 eV. The transitions between bands are smeared by 0.1 eV, and their lifetimes, which would smooth peaks and dips, are left out.", "A reflectance is a flat surface's at normal incidence, and the colour is that of its mirror reflection in daylight. They and ε are means over polarisations. The film is free-standing and has that mean ε, and the sunlight is AM1.5G. The sphere is far smaller than the wavelength, and a value for a range is a mean over photon energy.", "The lowest plasmon is taken as the first energy at which ε₁ rises through zero with an ε₂ under 2, or under 5 if that zero is sharp. The strongest peak of energy loss can lie far higher. Over 8 eV ε₁ often grazes zero, so the plasmon can be many eV wide, and another zero could have counted. Its energy hasn't been tested against measurement."], "values": {"unscreened_plasma_energy_of_free_electrons_eV": 2.51, "lowest_plasmon_eV": 14.32, "interband_onset_eV": null, "reflectance_percent": {"450 nm": 56, "550 nm": 67, "633 nm": 65, "650 nm": 65}, "permittivity_at_633_nm": {"ε1": -5.2, "ε2": 34}, "interband_ε2": {"0.5 eV": 113, "0.75 eV": 92, "1 eV": 48, "1.25 eV": 37, "1.5 eV": 35, "2 eV": 33, "3 eV": 11, "5 eV": 11}, "plasmonic_quality_−ε1/ε2_at_633_nm": 0.15, "colour_CIELAB": {"L*": 85, "a*": -6, "b*": 8, "C*": 10}, "sunlight_absorbed_by_an_opaque_piece_percent": 36, "daylight_through_a_10_nm_film_percent": 14, "absorption_of_a_small_sphere_in_water_um2_per_um3": {"400 to 700 nm": 15, "700 to 1350 nm": 3.6}, "mean_interband_ε2_from_800_to_2500_nm": 63}, "structure": {"cell": {"a": 7.528}, "sites": [["Th", "4a", 0, 0, 0], ["Mg", "4c", 0.25, 0.25, 0.25], ["Ir", "16e", 0.624, 0.624, 0.624]], "relaxed_in": "r²SCAN", "starting_structure": "a calculated one from the Open Quantum Materials Database"}, "ground_state": {"method": "r²SCAN", "program": "dft", "energy_above_hull_meV_per_atom": 0, "magnetic_order": "none"}, "notes_on_the_results": {"notes": ["The mean ε₁ first rises through zero at 0.19 eV, but with an ε₂ of 154 that is too damped to count as a plasmon. The lowest zero that is sharp, or has little loss, is the plasmon at 14.32 eV.", "Up to 8 eV, the mean ε₂ of the transitions between bands has a local peak of 114 at 0.5 eV. It is already over 1 at 0.3 eV, the lowest energy that is looked at, so no onset is given. A clear window, in which it stays under 1 just above the plasmon, is looked for only where the plasmon lies under 5 eV.", "Between 0.5 and 5 eV, a small sphere of it in water absorbs with its most prominent peak at 2.87 eV, where its cross-section for each volume is 28 μm² per μm³ and ε is −2.6 + 11i. By 5 eV that cross-section has risen further, to 49. The sphere's plasmon needs ε₁ near −3.5 and a small ε₂."]}, "run_times": {"this_property": ["r²SCAN single point with independent-particle optics (6 atoms, 8×8×8 k-mesh, 111 bands, k·p interpolation between the k-points): 72 s on 4 vCPUs (Intel Xeon)."]}}